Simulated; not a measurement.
{"formula": "ZnBe2S3", "space_group": "Fdd2", "property": "core-level shift in X-ray photoemission", "of": {"line": "Be 1s", "reference": "beryllium, in space group 194"}, "method": {"name": "r²SCAN without spin–orbit coupling, with a core electron taken out of one atom in a supercell of 72 atoms, and the valence electrons relaxed (ΔSCF). Our own script subtracts the reference crystal's result", "program": "VASP 6.6.1, with our DFT code and pydefect 0.10.1 for a charged supercell's images", "known_error": "In our tests on 31 lines of mostly covalent crystals with a gap and no oxygen or halogen, it missed the measured shifts by 0.3 eV on average, usually too high, and by about 0.9 in diamond, AlN and ZnS, while in ionic oxides most shifts were about 1 eV too high."}, "notes": ["The hole leaves the supercell charged. The screening part includes a correction of +0.38 eV for its periodic images, with the electrons' permittivity of 5.1 to 5.2 that our DFT code gives in r²SCAN.", "Counted from the valence band's top, as the known error's measurements of such crystals are too, a shift tells as much of that top as of the atom's charge. Counted from the Fermi level, as most spectra are, the line would lie higher by up to that top's real distance from the conduction band. The top is r²SCAN's, whose error differs between kinds of state, so a small shift between two crystals with unlike tops may be the functional's.", "The sites of Be are numbered as the structure lists them, and a value without a site is the mean over its atoms.", "A positive shift is a higher binding energy than the reference's. The initial-state part is from the level's depth in the ground state, and the screening part is positive where the hole is screened less well than in the reference. Satellites, vibrations and surfaces are left out.", "The level's depth is from the crystal's own cell, and the screening part from two runs of the supercell with the same settings, with the hole and without. There the hole's atom is a species of its own, and the others may have softer PAW files.", "The reference was calculated at its measured structure.", "The remaining notes are on the crystal's structure and ground state.", "The gap in r²SCAN is typically 20 to 30% too narrow, by our tests."], "values": {"binding_energy_from_the_valence_band_top_eV": 111.81, "binding_energy_shift_eV": 0.01, "initial_state_part_eV": -0.85, "screening_part_eV": 0.86, "binding_energy_from_the_valence_band_top_by_site_eV": {"Be1": 111.71, "Be2": 111.96, "Be3": 111.79}, "binding_energy_shift_by_site_eV": {"Be1": -0.09, "Be2": 0.16, "Be3": -0.01}, "initial_state_part_by_site_eV": {"Be1": -0.95, "Be2": -0.71, "Be3": -0.87}, "screening_part_by_site_eV": {"Be1": 0.86, "Be2": 0.87, "Be3": 0.86}, "counted_from": "the valence band's top", "reference_counted_from": "the Fermi level"}, "structure": {"cell": {"a": 7.148, "b": 21.424, "c": 10.031}, "sites": [["Zn", "16b", 0.0017, 0.1696, 0], ["Be", "8a", 0, 0, 0.0005], ["Be", "8a", 0, 0, 0.4999], ["Be", "16b", 0.0009, 0.1656, 0.4991], ["S", "16b", 0.0018, 0.2576, 0.1332], ["S", "16b", 0.0161, 0.4212, 0.6233], ["S", "16b", 0.0162, 0.0825, 0.6174]], "relaxed_in": "r²SCAN", "starting_structure": "a calculated one from the Alexandria database"}, "ground_state": {"method": "r²SCAN", "program": "our DFT code", "energy_above_hull_meV_per_atom": 19, "magnetic_order": "none"}, "run_times": {"this_property": ["Our DFT code, r²SCAN DFPT permittivity and Born charges with their ground state (24 atoms, 32 k-points, further k-points of its own for the field's response): 39 s on 16 vCPUs (AMD EPYC).", "pydefect, image-charge correction: 2 s on 4 vCPUs (AMD EPYC).", "Its runs, timed or not, include those on its reference."]}}